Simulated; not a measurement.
{"formula": "Ca3Au2Ge4", "space_group": "C2/m", "property": "Bader charges", "method": {"name": "r²SCAN, with Bader's analysis of the density", "program": "our DFT code", "known_error": "In our tests on over 100 crystals, our DFT code's and VASP's mean charges of an element differed by 0.01 e in the median, and by about 0.3 e at most, in perchlorates, where our DFT code's match a calculation with all the electrons."}, "notes": ["Sites are numbered by element in the order of the structure's list, and are given only where an element's atoms differ by 0.05 e or more.", "A Bader charge is not an oxidation state: in a salt it's usually smaller, and in an alloy it also counts how the atoms share the space.", "Our own script averages the atoms' charges, and gives any maximum of the density on a bond between two like atoms of a non-metal or metalloid to those atoms.", "Electrons between the atoms, as in an electride, count as an atom's unless the density has a maximum there.", "The values leave out spin–orbit coupling."], "values": {"mean_charges_e": {"Ca": 1.45, "Au": -1.13, "Ge": -0.52}, "charges_of_unlike_sites_e": {"Ge1": -0.45, "Ge2": -0.6}, "mean_basin_volumes_Å3": {"Ca": 14.5, "Au": 29.9, "Ge": 25.6}}, "structure": {"cell": {"a": 11.35, "b": 4.304, "c": 8.574, "beta": 101.13}, "sites": [["Ca", "2a", 0, 0, 0], ["Ca", "4i", 0.3333, 0, 0.3335], ["Au", "4i", 0.3912, 0, 0.7198], ["Ge", "4i", 0.0535, 0, 0.3908], ["Ge", "4i", 0.2805, 0, 0.9435]], "relaxed_in": "r²SCAN", "starting_structure": "a calculated one from the Alexandria database"}, "ground_state": {"method": "r²SCAN", "program": "our DFT code", "energy_above_hull_meV_per_atom": 30, "magnetic_order": "none"}, "run_times": {"this_property": ["Our DFT code, r²SCAN single point with Bader charges (9 atoms, 480 k-points): 15 s on 16 vCPUs (AMD EPYC)."]}}